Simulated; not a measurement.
{"formula": "Ba5Ta4O15", "space_group": "P-3m1", "property": "the electronic and static permittivities, Born charges and optical vibrations at Γ", "method": {"name": "the dielectric response, starting from the crystal as relaxed in r²SCAN", "program": "our DFT code", "run_in": "r²SCAN", "as_run": ["Our DFT code calculated the response to a field and the vibrations at Γ by perturbation theory in r²SCAN, for the relaxed crystal. The k-mesh may be coarse for the vibrations. It wasn't refined further, since a small error in their forces would change the static permittivity by under 4%."], "by_quantity": ["birefringence: r²SCAN, of the electrons alone, at long wavelengths; in size", "refractive index: r²SCAN, of the electrons alone, at long wavelengths"], "in_general": "Perturbation theory gives the electronic permittivity and, except in most magnets, the Born charges. Where it can't take the ground state's functional, another stands in. Harmonic vibrations give the ions' part. Against measurements, r²SCAN's electronic permittivity was typically 5% off (HSE06's 2%), at worst 31% high or 66% low, and the top frequency 3%. Across 120 crystals, r²SCAN's static permittivity was typically 4% off below 20, and 21% above. Our DFT code gives the electrons' response and force constants. A repeat uses VASP. Our own scripts take slopes where runs give only forces or Berry phases, impose symmetry and sum rules, find the modes, and apply Gonze and Lee's formulas."}, "notes": ["Our DFT code calculated the response to a field and the vibrations at Γ by perturbation theory in r²SCAN, for the relaxed crystal. The k-mesh may be coarse for the vibrations. It wasn't refined further, since a small error in their forces would change the static permittivity by under 4%."], "values": {"electronic_permittivity": 4.39, "static_permittivity": 39.0, "refractive_index": 2.096, "birefringence": 0.111, "lowest_optical_vibration_at_Γ_in_cm⁻¹": 66, "highest_vibration_at_Γ_without_the_longitudinal_shift_in_cm⁻¹": 863, "highest_vibration_at_Γ_with_the_longitudinal_shift_in_cm⁻¹": 867}, "structure": {"cell": {"a": 5.8, "c": 11.85}, "sites": [["Ba", "1a", 0, 0, 0], ["Ba", "2d", "1/3", "2/3", 0.2114], ["Ba", "2d", "1/3", "2/3", 0.5681], ["Ta", "2c", 0, 0, 0.3137], ["Ta", "2d", "1/3", "2/3", 0.8962], ["O", "3e", 0.5, 0, 0], ["O", "6i", 0.1633, 0.8367, 0.3859], ["O", "6i", 0.1689, 0.8311, 0.8093]], "relaxed_in": "r²SCAN", "starting_structure": "a measured one from the Crystallography Open Database"}, "notes_on_the_results": {"notes": ["Electronic permittivity ε∞, with the ions held: 4.55 in the plane of a and b and 4.09 along c, with a mean of 4.39. Well below the gap and above the vibrations, the mean gives a refractive index of 2.096, and the birefringence is 0.111, with the lower index for a field along c.", "Born charges in e, as means over directions, with their range over an element's sites: Ba +2.64 to +3.08, Ta +5.73 to +7.00, O −2.93 to −2.40.", "Static permittivity, with the ions free and the cell held: 49.0 in the plane of a and b and 18.8 along c, with a mean of 39.0. Of the 34.6 that the ions add to the mean, 11.0 comes from the vibration at 183 cm⁻¹ (kinetic energy 52% O and 46% Ta), 7.97 from that at 135 cm⁻¹ (58% Ba, 29% O and 12% Ta) and 7.06 from that at 66 cm⁻¹ (74% Ba and 17% Ta). The polar vibrations' mean frequency, weighted by what each adds and taken over inverse squares, is 112 cm⁻¹.", "Optical vibrations at Γ, without the longitudinal shift, run from 66 to 863 cm⁻¹, and number 69. The lowest one's kinetic energy is 74% Ba and 17% Ta, and the highest one's 98% O. With the field that a long polar wave brings, the highest frequency in any direction is 867 cm⁻¹."]}, "run_times": {"this_calculation": ["Our DFT code, r²SCAN DFPT Γ-point phonons, permittivity and Born charges with their ground state (24 atoms, 36 k-points, further k-points of its own for the field's response): 56 s on 16 vCPUs (AMD EPYC)."]}}